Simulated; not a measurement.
{"formula": "SrPdSbO6", "space_group": "P312", "property": "magnetocrystalline anisotropy and orbital moments", "method": {"name": "r²SCAN with spin–orbit coupling, by second variation with a local stand-in for r²SCAN's exchange–correlation kernel in the spins' response", "program": "dft", "known_error": "On 20 ferromagnetic metals in our tests, given their measured structures and orders, it had the measured easy direction for 15 and the anisotropy constant within a factor of two for 10, but another order can reverse its sign."}, "notes": ["These values belong to the calculated collinear order, which may well not be the real one, and another order would have others.", "The finest k-mesh has 2,744 points, with 80 empty bands and a smearing of 0.1 eV.", "The remaining notes are on the crystal's structure and ground state.", "Without a U, r²SCAN can turn an insulating oxide or halide with moments into a metal.", "r²SCAN can give a metal moments that are too large, or that the real one lacks, and can choose the wrong order."], "caution": "The crystal's structure or ground state is in some doubt; see the notes after the results.", "structure": {"cell": {"a": 5.23, "c": 5.416}, "sites": [["Sr", "1a", 0, 0, 0], ["Pd", "1d", "1/3", "2/3", 0.5], ["Sb", "1f", "2/3", "1/3", 0.5], ["O", "6l", 0.0021, 0.3729, 0.7029]], "relaxed_in": "r²SCAN", "starting_structure": "a calculated one from the Alexandria database"}, "values": {"anisotropy_constant_MJ_per_m3": null}, "ground_state": {"method": "r²SCAN", "program": "dft", "energy_above_hull_meV_per_atom": 94, "magnetic_order": "ferromagnetic"}, "notes_on_the_results": {"notes": ["None of the figures below is given as a value, since it is an oxide or a halide that comes out as a metal, which is often false and then spoils the anisotropy.", "Spin–orbit coupling is added to the collinear state by second variation. In r²SCAN the spin moments within atomic spheres are Pd 0.24, O 0.11 μB. The net spin moment gives μ₀M = 0.09 T.", "The spins come out lying in the plane at right angles to c. Along c they cost 0.335 meV per magnetic atom more, so K = −0.42 MJ/m³, to within about 0.09 from the k-points and their smearing.", "Orbital moments within atomic spheres, in second variation, with the spins along c and then along [1 −1 0], and positive where parallel to the atom's spin: Pd 0.044 and 0.033; O 0.000 and 0.004 μB.", "The remaining notes are on the crystal's structure and ground state.", "The Pd ions lie on a symmetry axis and, by a rough count from the net moment, may have their d level partly filled. Uniform strains that split it led to no clearly lower state, but no run started from a Jahn–Teller distortion that alternates from ion to ion. So r²SCAN could have missed a gap that needs such a distortion, or an order of the orbitals or charges."]}, "run_times": {"this_property": ["r²SCAN single point with force-theorem magnetic anisotropy (9 atoms, 7×7×7 k-mesh, spin-polarised): 92 s on 4 vCPUs (AMD EPYC).", "r²SCAN single point with force-theorem magnetic anisotropy (9 atoms, 7×7×7 k-mesh, 14×14×14 k-mesh for the non-self-consistent bands, spin-polarised): 96 s on 16 vCPUs (AMD EPYC).", "pymatgen, Ewald sums of magnetic dipoles: 2 s on 4 vCPUs (AMD EPYC).", "Together these used 32 vCPU-minutes."]}}